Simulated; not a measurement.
{"formula": "Ba2YCr3O8", "space_group": "P4/mmm", "property": "magnetocrystalline anisotropy and orbital moments", "method": {"name": "r²SCAN with spin–orbit coupling, by second variation with a local stand-in for r²SCAN's exchange–correlation kernel in the spins' response", "program": "dft", "known_error": "On 20 ferromagnetic metals in our tests, given their measured structures and orders, it had the measured easy direction for 15 and the anisotropy constant within a factor of two for 10, but another order can reverse its sign."}, "notes": ["These values belong to the calculated collinear order, which may well not be the real one, and another order would have others.", "The finest k-mesh has 1,600 points, with 104 empty bands and a smearing of 0.1 eV.", "In the calculated order, spins are parallel out to 3.66 Å, and opposed in all of the Cr1–Cr2 pairs at 3.93 Å and in none of the Cr2–Cr2 pairs at 5.36 Å. An element's sites are numbered as they come in the structure. The real crystal's pattern can be another.", "The remaining notes are on the crystal's structure and ground state.", "r²SCAN+U can choose the wrong magnetic order, or give one to a crystal that really has none."], "caution": "The crystal's structure or ground state is in some doubt; see the notes after the results.", "structure": {"cell": {"a": 3.92, "c": 11.508}, "sites": [["Ba", "2g", 0, 0, 0.3356], ["Y", "1a", 0, 0, 0], ["Cr", "1d", 0.5, 0.5, 0.5], ["Cr", "2h", 0.5, 0.5, 0.1588], ["O", "2e", 0, 0.5, 0.5], ["O", "2h", 0.5, 0.5, 0.3209], ["O", "4i", 0, 0.5, 0.1219]], "relaxed_in": "r²SCAN+U (U = 1 eV on Cr)", "starting_structure": "a calculated one from the Materials Project"}, "values": {"anisotropy_constant_MJ_per_m3": null}, "ground_state": {"method": "r²SCAN+U", "program": "dft", "energy_above_hull_meV_per_atom": 80, "magnetic_order": "ferrimagnetic"}, "notes_on_the_results": {"notes": ["None of the figures below is given as a value, since it is an oxide or a halide that comes out as a metal, which is often false and then spoils the anisotropy.", "Spin–orbit coupling is added to the collinear state by second variation. In r²SCAN the spin moments within atomic spheres are Cr1 −2.17, Cr2 2.33, O1 −0.04, O2 0.05 μB. This calculation leaves out the U, so its moments and gap differ from the ground state's. The net spin moment gives μ₀M = 0.23 T.", "The easy axis comes out as c. Spins at right angles to it, along a, cost 0.0116 meV per magnetic atom more, so K = 0.0316 MJ/m³, to within about 0.0041 from the k-points and their smearing.", "Orbital moments within atomic spheres, in second variation, with the spins along c and then along a, and positive where parallel to the atom's spin: Cr1 −0.021 and −0.031; Cr2 −0.026 and −0.027 μB.", "The remaining notes are on the crystal's structure and ground state.", "The crystal comes out as a metal with its U, which suits insulators: a U favours moments, and an order of charges or orbitals that would open a gap can be missed."]}, "run_times": {"this_property": ["r²SCAN single point with force-theorem magnetic anisotropy, 2 runs (14 atoms, 200 k-points, spin-polarised): 35 s and 41 s (1,600-point k-mesh for the non-self-consistent bands) on 16 vCPUs.", "pymatgen, Ewald sums of magnetic dipoles: 2 s on 4 vCPUs (AMD EPYC).", "Together these used 20 vCPU-minutes."]}}